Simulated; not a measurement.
{"formula": "Ti5Au2C3", "space_group": "R-3m", "property": "electric field gradients and quadrupole couplings", "method": {"name": "r²SCAN", "program": "dft", "known_error": "These runs use's own PAW data, which differ from the ground state's."}, "notes": ["The gradients are for atoms at rest. Vzz is the tensor's principal value of largest size. A coupling is the size of eQVzz/h, for the isotope's tabulated quadrupole moment Q (Stone, IAEA, INDC(NDS)-0833, 2021). A site's number counts its element's sites in the structure's order.", "Spin–orbit coupling is left out, which can move the gradients at and beside Au. In our tests it moved some heavy elements' by next to nothing, and Bi's in Bi₂Se₃ by over half."], "values": {"sites": {"Ti1": {"Vzz_1e21_V_per_m2": -0.57, "asymmetry": 0.0, "isotope": "49Ti", "quadrupole_coupling_size_MHz": 3.4, "highest_NQR_line_MHz": 0.73}, "Ti2": {"Vzz_1e21_V_per_m2": 1.62, "asymmetry": 0.0, "isotope": "49Ti", "quadrupole_coupling_size_MHz": 9.67, "highest_NQR_line_MHz": 2.07}, "Ti3": {"Vzz_1e21_V_per_m2": 2.48, "asymmetry": 0.0, "isotope": "49Ti", "quadrupole_coupling_size_MHz": 14.8, "highest_NQR_line_MHz": 3.18}, "Au": {"Vzz_1e21_V_per_m2": -32.5, "asymmetry": 0.0, "Vzz_axis": "along c", "isotope": "197Au", "quadrupole_coupling_size_MHz": 430, "highest_NQR_line_MHz": 215}, "C1": {"Vzz_1e21_V_per_m2": 0.07, "asymmetry": 0.0}, "C2": {"Vzz_1e21_V_per_m2": 0.27, "asymmetry": 0.0}}}, "structure": {"cell": {"a": 3.069, "c": 48.278}, "sites": [["Ti", "3a", 0, 0, 0], ["Ti", "6c", 0, 0, 0.1908], ["Ti", "6c", 0, 0, 0.2839], ["Au", "6c", 0, 0, 0.096], ["C", "3b", 0, 0, 0.5], ["C", "6c", 0, 0, 0.3602]], "relaxed_in": "r²SCAN", "starting_structure": "a calculated one, made by putting other elements into a structure from the Materials Project or the Crystallography Open Database and relaxing it with the learned potential PET-OMat"}, "ground_state": {"method": "r²SCAN", "program": "dft", "energy_above_hull_meV_per_atom": 14, "magnetic_order": "none"}, "notes_on_the_results": {"notes": ["By Löwdin's projections in the DFT code, Au's d orbitals hold 9.62 electrons, and dxy + dx²−y² − (dxz + dyz)/2 − dz² is +0.07, with z along the axis of Vzz. These counts move charge from anions to cations, so they compare only between sites with like neighbours, and to about 0.03 electron. A positive imbalance makes Vzz more positive, but uneven p orbitals, which aren't counted, often outweigh it.", "The gradient at Au is less sure than the known error says. Those of linear gold(I) were 11 to 38% too small, and those of square-planar gold(III) up to 1.9 mm/s off, most of all where the measured one is near zero.", "At Ti1, Ti2, Ti3, C1 and C2, a coarser mesh of k-points may change the gradient by up to a quarter, or by 0.04 × 10²¹ V/m² where it is small."]}, "run_times": {"this_property": ["r²SCAN single point with electric field gradients (10 atoms, 3,136 k-points): 95 s on 4 vCPUs (Intel Xeon).", "r²SCAN single point with electric field gradients on a coarser k-mesh as a check (10 atoms, 1,728 k-points): 80 s on 4 vCPUs (Intel Xeon).", "r²SCAN single point (10 atoms, 676 k-points): 23 s on 4 vCPUs (AMD EPYC).", "Together these used 13 vCPU-minutes."]}}